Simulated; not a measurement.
{"formula": "NaLaSe2", "space_group": "R-3m", "property": "large polarons", "method": {"name": "r²SCAN+rVV10, by Fröhlich's model and Feynman's solution of it, from the band masses, the Born charges and the vibrations at Γ, with the response to a field in r²SCAN", "program": "dft", "known_error": "In our tests on six simple semiconductors and halides, the electrons' coupling lay within 20% of the value that follows from measurements in five (listed by Devreese, arXiv:cond-mat/0004497) and was half of it in CuCl (whose measured phonon we took from memory), and holes, edges of d or f bands and compounds of Pb, Bi or Po weren't tested."}, "notes": ["Spin–orbit coupling is left out. Where an edge is made of the levels of Se, other than s levels, it can change that carrier's mass severalfold, and the other values change with the mass.", "Masses are in electron masses, at the polar phonons' energy from each band edge, and α is the Fröhlich coupling. The model leaves out short-range forces, which can trap a carrier whatever its α.", "Here k is in the reciprocal vectors of the cell that is given.", "The remaining notes are on the crystal's structure and ground state.", "The gap in r²SCAN+rVV10 is typically 20 to 30% too narrow, by our tests."], "values": {"electron_frohlich_coupling": 2.0, "electron_polaron_binding_meV": 54, "electron_polaron_mass_m_e": 0.89, "hole_frohlich_coupling": 3.11, "hole_polaron_binding_meV": 86, "hole_polaron_mass_m_e": 3.2, "mean_longitudinal_polar_phonon_meV": 26}, "structure": {"cell": {"a": 4.351, "c": 20.517}, "sites": [["Na", "3a", 0, 0, 0], ["La", "3b", 0, 0, 0.5], ["Se", "6c", 0, 0, 0.2474]], "relaxed_in": "r²SCAN+rVV10", "starting_structure": "a calculated one from the Materials Project"}, "ground_state": {"method": "r²SCAN+rVV10", "program": "dft", "energy_above_hull_meV_per_atom": 0, "magnetic_order": "none"}, "notes_on_the_results": {"notes": ["ε∞ is 5.37 and ε₀ is 13.4, and 1/ε∞ − 1/ε₀, as a mean over directions, is 0.111. The longitudinal polar modes that screen most lie at about 26 meV.", "Electrons, at the zone-boundary point k = (0, 0.5, 1): the conductivity mass is 0.58, and α uses ⟨√m⟩² = 0.63. Summed over the polar modes, α is 2.00, and with a mean phonon of 26 meV the length √(ħ/2mω) is 15.1 Å. The polaron is bound by 54.4 meV, and its mass is 0.89. With the band's anisotropy, the coupling is taken to add to the polaron's mass as α = 2.24 would in a round band. By direction and band, the masses run from about 0.43 to 1.7 or more, so one mass stands for them only roughly.", "Holes, at a point near k = (0.07, 0.07, 0): the conductivity mass is 1.3, and α uses ⟨√m⟩² = 1.5. Summed over the polar modes, α is 3.11, and with a mean phonon of 26 meV the length √(ħ/2mω) is 9.7 Å. The polaron is bound by 86.0 meV, and its mass is 3.2. With the band's anisotropy, the coupling is taken to add to the polaron's mass as α = 3.98 would in a round band. By direction and band, the masses run from about 0.69 to 5.8 or more, so one mass stands for them only roughly."]}, "run_times": {"this_property": ["r²SCAN+rVV10 finite-difference Γ-point phonons with their ground state (4 atoms, 196 k-points): 12 s on 16 vCPUs (Intel Xeon).", "r²SCAN DFPT permittivity and Born charges with their ground state (4 atoms, 196 k-points, further k-points of its own for the field's response): 28 s on 4 vCPUs (AMD EPYC).", "r²SCAN+rVV10 single point with band energies, 3 runs (4 atoms, 108 k-points): from 4 s (bands at 1 k-point) to 12 s (bands at 197 k-points) on 4 vCPUs (Intel Xeon), summing to 26 s.", "Together these used 6.8 vCPU-minutes."]}}